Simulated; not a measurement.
{"formula": "NiPt2", "space_group": "Pnma", "property": "Bader charges", "method": {"name": "r²SCAN, with Bader's analysis of the density", "program": "our DFT code", "known_error": "In our tests on over 100 crystals, our DFT code's and VASP's mean charges of an element differed by 0.01 e in the median, and by about 0.3 e at most, in perchlorates, where our DFT code's match a calculation with all the electrons."}, "notes": ["A Bader charge is not an oxidation state: in a salt it's usually smaller, and in an alloy it also counts how the atoms share the space.", "Our own script averages the atoms' charges, and gives any maximum of the density on a bond between two like atoms of a non-metal or metalloid to those atoms.", "Electrons between the atoms, as in an electride, count as an atom's unless the density has a maximum there.", "The values leave out spin–orbit coupling.", "The remaining notes are on the crystal's structure and ground state.", "r²SCAN can give a metal moments that are too large, or that the real one lacks, and can choose the wrong order."], "caution": "The crystal's structure or ground state is in some doubt; see the notes after the results.", "values": {"mean_charges_e": {"Ni": 0.53, "Pt": -0.26}, "mean_basin_volumes_Å3": {"Ni": 9.9, "Pt": 16.1}}, "structure": {"cell": {"a": 5.41, "b": 3.86, "c": 8.048}, "sites": [["Ni", "4c", 0.1316, 0.25, 0.0867], ["Pt", "4c", 0.1084, 0.25, 0.7624], ["Pt", "4c", 0.1338, 0.25, 0.4187]], "relaxed_in": "r²SCAN", "starting_structure": "a calculated one from the Alexandria database"}, "ground_state": {"method": "r²SCAN", "program": "our DFT code", "energy_above_hull_meV_per_atom": 23, "magnetic_order": "ferromagnetic"}, "notes_on_the_results": {"notes": ["The remaining notes are on the crystal's structure and ground state.", "The crystal lies 23 meV per atom above another structure of this formula, one from Alexandria in space group I4/mmm."]}, "run_times": {"this_property": ["Our DFT code, r²SCAN single point with Bader charges (12 atoms, 528 k-points, spin-polarised): 8.3 min on 16 vCPUs (AMD EPYC)."]}}